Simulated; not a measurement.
{"step": "HCHO* → HCO* + H*", "face": "NiAl(110)", "about": "Part of a network of reactions for the thermal atomic layer deposition of NiAl on itself. The slab was cut from the crystal at rev-vdW-DF2's lattice (a = 2.881 Å), and is 6.2 Å thick, with its lowest 50% of atoms held and Al and Ni outermost. In rev-vdW-DF2 it had the lowest surface energy of 8 endings of 5 low-index faces that aren't polar, each in its smallest cell, at chemical potentials midway between those of the film's equilibria with its two neighbouring solids. In rev-vdW-DF2's tests of this slab with Cl, CO and an adatom, a finer k-mesh than the energies' moved an energy of adsorption by up to 0.02 eV (1.2%), a wider cell (where the site was the same) by 0.01 eV (1.1%), and more held layers by 0.04 eV (2.9%), where the percentages are of those energies' mean size.", "method": "Plane-wave PAW DFT in our DFT code. rev-vdW-DF2 made the structures and vibrations, from starts that learned potentials proposed, and r²SCAN+rVV10, optB88-vdW and RPBE are single points on those structures. optB88-vdW is close kin to rev-vdW-DF2, so their agreement shows little, and RPBE has no dispersion, so it binds large fragments too weakly. A star marks what is adsorbed. Each fragment is alone in its cell on a clean face, where a film that grows is crowded and rough. Energies are electronic, with no zero-point energy unless they say so. The slab is Al32Ni32, with its lowest 32 atoms held, in a cell of 0.94 nm² by 22.5 Å, with a dipole correction. Its k-mesh is 2×2 shifted for structures and 3×3 for energies, which are extrapolated from a Gaussian smearing of 0.2 eV. Each energy had a search for lower electronic states. rev-vdW-DF2's also tested for a magnet, and the other methods have spin only where it found one. Wavenumbers are with the slab held still, so by the reduced mass the stretch of a bond to one of its atoms is too low, by up to about half where that atom is much the lighter. Reactants and products are each at their lowest found, and apart, from runs that aren't among those timed here. Free molecules and solids were relaxed in rev-vdW-DF2 too, in cells and meshes of their own, and each method has one cutoff for them and the slab. Atoms count as bonded within 1.22 times the sum of their covalent radii plus 0.1 Å, and hollows of different stacking aren't told apart.", "search": "The learned potential PET-MAD began 18 scans and 40 guesses with the bonds half made, and refined the lowest, which it also tried at 24 other places. Another learned potential climbed from 32 copies of the lowest tops. DFT tried 3 of the lowest paths, and a lower one may exist. Moves between sites and conformers are taken to be faster than the step. One calculator jumped between all these structures, which is the likely cause of any warning on its trajectory's energy.", "known_errors": ["Against 15 barriers of small molecules on Ru, Rh, Ir and NiAl, derived from measurements (three are those of functionals that match molecular beams, one of them RPBE), the mean absolute error was 0.41 eV (46% of the mean size) in rev-vdW-DF2, 0.50 (55%) in r²SCAN+rVV10, 0.35 (39%) in optB88-vdW and 0.16 (18%) in RPBE. On average rev-vdW-DF2 put the 7 from the gas 0.56 eV (77%) too low, the 5 splittings on the surface 0.29 eV (31%) too low and the 3 recombinations 0.28 eV (22%) too high. In rev-vdW-DF2, 29 differences between them of over 0.2 eV (0.87 on average) were 58% off, and 86% had the right sign. So rev-vdW-DF2 missed our pass mark (0.2 eV and 25%, with differences under 50% off and 85% right in sign). RPBE met it. Trends between faces are barely tested. No measured case had a halogen, a precursor or a large ligand, or was on Mo or a silicide.", "A random 162 steps were searched again on PET-MAD alone, about three times as hard and from another seed. In rev-vdW-DF2 its top was over 0.1 eV lower (about 14% of a typical barrier) in 24, and that much higher in 11. Only 10 of the lower ones were converged saddles that lead to the products, and those were at most 0.5 eV lower.", "As a test of the program alone, VASP made r²SCAN+rVV10 single points on the same structures for 1099 steps of smaller fragments without spin. Its barriers differed from our DFT code's by a mean 0.004 eV (0.6% of their mean size), and by at most 0.03."], "outcome": "The top is a saddle that was converged on DFT's forces, with a negative curvature along its mode. DFT relaxations from its two sides gave the structures before and after it. Those could stop at 0.05 eV/Å, so either may be a shelf and no true minimum.", "top_above_the_reactants_eV": {"rev-vdW-DF2": 0.73, "r²SCAN+rVV10": 0.69, "optB88-vdW": 0.84, "RPBE": 0.71, "range": "0.15 eV, 20% of their mean size (0.15 eV without RPBE)"}, "top_above_the_free_molecule_eV": {"rev-vdW-DF2": -0.49, "r²SCAN+rVV10": -0.72, "optB88-vdW": -0.42, "RPBE": 0.28, "range": "1.00 eV, 209% of their mean size (0.30 eV without RPBE)", "signs": "differ, but only by RPBE's"}, "reaction_energy_eV": {"rev-vdW-DF2": 0.24, "r²SCAN+rVV10": 0.12, "optB88-vdW": 0.34, "RPBE": 0.14, "range": "0.22 eV, 105% of their mean size (0.22 eV without RPBE)", "signs": "agree"}, "rates": {"about": "By transition-state theory, at kT/h over the highest in free energy of the top and the two sides, with no tunnelling, diffusion or count of equivalent paths. Where two fragments meet, a constant is per site, and is to be multiplied by both coverages. The adsorbate's atoms vibrate harmonically on a rigid slab, with imaginary modes and those under 50 cm⁻¹ raised to that, which understates the entropy of what is loosely bound.", "°C": [200, 300, 400], "forward": {"rev-vdW-DF2_zero_point_change_to_the_top_eV": -0.16, "rev-vdW-DF2_prefactor_over_the_top_at_300_°C_per_s": "1.4e+13", "log10_rate_constant_per_s": {"rev-vdW-DF2": [7.0, 8.2, 9.0], "r²SCAN+rVV10": [7.5, 8.5, 9.3], "optB88-vdW": [5.8, 7.2, 8.1], "RPBE": [7.2, 8.3, 9.1], "range": [1.7, 1.3, 1.2], "range_without_RPBE": [1.7, 1.3, 1.2]}}, "backward": {"rev-vdW-DF2_zero_point_change_to_the_top_eV": -0.01, "rev-vdW-DF2_prefactor_over_the_top_at_300_°C_per_s": "6.4e+12", "log10_rate_constant_per_s": {"rev-vdW-DF2": [7.7, 8.6, 9.3], "r²SCAN+rVV10": [6.9, 8.0, 8.7], "optB88-vdW": [7.5, 8.5, 9.2], "RPBE": [6.8, 7.9, 8.7], "range": [0.9, 0.7, 0.6], "range_without_RPBE": [0.8, 0.6, 0.6]}}, "from_the_gas": {"about": "Of an ideal gas that is trapped at every collision, and then either leaves or takes this step, on 15 sites a nm².", "collisions_per_site_and_s_at_10_Pa": [15000.0, 13000.0, 12000.0], "log10_chance_per_collision": {"rev-vdW-DF2": [0.0, -0.1, -0.2], "r²SCAN+rVV10": [0.0, 0.0, 0.0], "optB88-vdW": [0.0, -0.2, -0.5], "RPBE": [-6.5, -6.0, -5.6], "range": [6.5, 6.0, 5.6], "range_without_RPBE": [0.0, 0.2, 0.5]}}}, "in_rev-vdW-DF2": {"apart": {"HCHO*": "C to 1 Ni; O to 2 Al", "HCO*": "C to 1 Al and 1 Ni; O to 1 Al", "H*": "H to 1 Al and 2 Ni"}, "along_the_path": {"before": {"eV_against_the_top_on_the_structures_mesh": -0.34, "parting_C1–H2_Å": 1.15, "bonded": "C to 1 Al and 2 Ni; O to 1 Al"}, "top": {"eV_against_the_top_on_the_structures_mesh": 0.0, "parting_C1–H2_Å": 1.73, "bonded": "C to 1 Al and 2 Ni; H to 1 Ni; O to 1 Al"}, "after": {"eV_against_the_top_on_the_structures_mesh": -0.4, "parting_C1–H2_Å": 2.95, "bonded": "C to 1 Al and 2 Ni; H to 1 Al and 2 Ni; O to 1 Al"}}, "at_the_top": {"bonds_to_the_slab_Å": {"C1–Ni(s)": [2.02, 2.04], "C1–Al(s)": [2.42], "H2–Ni(s)": [1.52], "O4–Al(s)": [1.83]}, "own_bonds_Å": {"C1–H3": 1.1, "C1–O4": 1.34}, "bader_charge_e": -1.0, "bader_charges_e": {"C1": 0.32, "H2": -0.12, "H3": 0.05, "O4": -1.25}, "work_function_eV": {"clean": 4.89, "with_it": 4.88}, "d_band_centre_of_the_bonded_atoms_when_clean_eV": -1.53, "largest_move_of_a_slab_atom_Å": 0.28, "wavenumbers_cm-1": "667i 158 197 253 417 496 533 894 1107 1271 1803 2927", "structure_Å": "C1 0.00 0.00 1.45; H2 -1.38 -1.03 1.45; H3 -0.45 0.53 2.31; O4 1.07 -0.73 1.80; Al(s) 1.65 -1.19 0.13; Ni(s) 0.45 1.22 -0.10; Ni(s) -1.08 -0.90 -0.03"}}, "notes": ["No barrier was sought between the gas and its adsorbed state."], "run_times": ["a search for a fragment's poses with the learned potential PET-MAD (68 atoms): 143 s on 16 vCPUs (AMD EPYC).", "a search for a step's saddles with the learned potential PET-MAD (68 atoms): 1,089 s on 16 vCPUs (AMD EPYC).", "rev-vdW-DF2 search for a saddle and its ends in our DFT code, with the learned potential PET-MAD choosing the steps (68 atoms): 542 s on 16 vCPUs (AMD EPYC).", "rev-vdW-DF2 relaxation of a slab in our DFT code (64 atoms): 23 s on 16 vCPUs (AMD EPYC).", "rev-vdW-DF2 single point on a slab in our DFT code, with a search for lower electronic states, 3 runs (64 to 68 atoms): 11 to 204 s each on 16 vCPUs (AMD EPYC).", "r²SCAN+rVV10 single point on a slab in our DFT code, with a search for lower electronic states, 2 runs (64 to 68 atoms): 71 to 94 s each on 16 vCPUs (AMD EPYC).", "optB88-vdW single point on a slab in our DFT code, with a search for lower electronic states, 2 runs (64 to 68 atoms): 18 to 45 s each on 16 vCPUs (AMD EPYC).", "RPBE single point on a slab in our DFT code, with a search for lower electronic states, 2 runs (64 to 68 atoms): 17 to 36 s each on 16 vCPUs (AMD EPYC).", "searches for saddles and their ends with a learned potential, and not DFT (68 atoms): 13 s on one shared H100.", "rev-vdW-DF2 force constants of an adsorbate by finite differences in our DFT code (68 atoms): 287 s on 16 vCPUs (AMD EPYC)."]}